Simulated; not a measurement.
{"series": "Adatoms on two layers of pseudomorphic W on Ta(110)", "what_changes": "the adatom", "about": "These values are gathered from the members' own records, and the series may have further members that aren't given here. A pair of members is compared in the methods that have both. The methods disagree on it if two put it in opposite orders, each by more than any stated margin, and it's otherwise too close to tell if one is within that margin. Signs are counted likewise. A percentage is null where the mean size is within the margin. Agreement between methods doesn't show that they're right.", "quantities": [{"quantity": "barrier for hopping, in the easiest direction, in eV", "methods_and_checks": ["Plane-wave PAW in the DFT code. Sites and paths were searched on a learned potential that was corrected to each member's first method, and were converged in every semilocal one, while any hybrid's values are single points. A barrier for hopping is the highest saddle on the lowest route that was found from the adatom's lowest site to a copy of it, less that site's energy. On flat faces, mostly of metals, r²SCAN+rVV10's barriers have a median error of 26% against 87 measurements, which misses our mark of 20%. No strained, capped, alloyed or partly covered metal was among them."], "members": [{"member": "Co", "r²SCAN+rVV10": 0.594, "PBEsol": 0.584, "RPBE": 0.534}, {"member": "Cu", "r²SCAN+rVV10": 0.37, "PBEsol": 0.371, "RPBE": 0.295}, {"member": "Mo", "r²SCAN+rVV10": 0.838, "PBEsol": 0.85, "RPBE": 0.809}, {"member": "Ru", "r²SCAN+rVV10": 0.833, "PBEsol": 0.839, "RPBE": 0.788}, {"member": "W", "r²SCAN+rVV10": 1.026, "PBEsol": 1.023, "RPBE": 0.981}], "agreement": {"margin": 0.02, "all methods": {"on_each_member's_sign": {"agree": 5, "disagree": 0}, "on_each_pair's_order": {"agree": 9, "disagree": 0, "too_close_to_tell": 1}}, "PBEsol against r²SCAN+rVV10": {"on_each_member's_sign": {"agree": 5, "disagree": 0}, "on_each_pair's_order": {"agree": 9, "disagree": 0, "too_close_to_tell": 1}, "mean_difference": 0.0012, "mean_absolute_difference_as_percent_of_the_mean_size": 0.9, "mean_absolute_difference_in_changes_between_members_as_percent_of_their_mean_size": 3.4}, "RPBE against r²SCAN+rVV10": {"on_each_member's_sign": {"agree": 5, "disagree": 0}, "on_each_pair's_order": {"agree": 9, "disagree": 0, "too_close_to_tell": 1}, "mean_difference": -0.0508, "mean_absolute_difference_as_percent_of_the_mean_size": 6.9, "mean_absolute_difference_in_changes_between_members_as_percent_of_their_mean_size": 6.9}}}, {"quantity": "adsorption energy, in eV", "methods_and_checks": ["Plane-wave PAW in the DFT code. Sites and paths were searched on a learned potential that was corrected to each member's first method, and were converged in every semilocal one, while any hybrid's values are single points. An adsorption energy is from the clean slab and the free atom, and is negative where the atom binds. Against 26 measured adsorption energies of metal atoms, nearly all on metals, r²SCAN+rVV10's median error is 26% (0.53 eV; always guessing the measured median gives 15%), and it binds too strongly in 21. That misses our mark of 10%."], "members": [{"member": "Co", "r²SCAN+rVV10": -4.467, "PBEsol": -5.31, "RPBE": -4.098}, {"member": "Cu", "r²SCAN+rVV10": -3.884, "PBEsol": -3.827, "RPBE": -3.028}, {"member": "Mo", "r²SCAN+rVV10": -5.088, "PBEsol": -6.094, "RPBE": -4.925}, {"member": "Ru", "r²SCAN+rVV10": -6.455, "PBEsol": -7.389, "RPBE": -5.997}, {"member": "W", "r²SCAN+rVV10": -6.763, "PBEsol": -7.535, "RPBE": -6.324}], "agreement": {"margin": 0.02, "all methods": {"on_each_member's_sign": {"agree": 5, "disagree": 0}, "on_each_pair's_order": {"agree": 10, "disagree": 0}}, "PBEsol against r²SCAN+rVV10": {"on_each_member's_sign": {"agree": 5, "disagree": 0}, "on_each_pair's_order": {"agree": 10, "disagree": 0}, "mean_difference": -0.7, "mean_absolute_difference_as_percent_of_the_mean_size": 13.5, "mean_absolute_difference_in_changes_between_members_as_percent_of_their_mean_size": 29.5}, "RPBE against r²SCAN+rVV10": {"on_each_member's_sign": {"agree": 5, "disagree": 0}, "on_each_pair's_order": {"agree": 10, "disagree": 0}, "mean_difference": 0.457, "mean_absolute_difference_as_percent_of_the_mean_size": 8.6, "mean_absolute_difference_in_changes_between_members_as_percent_of_their_mean_size": 19.0}}}]}